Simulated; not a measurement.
{"material": "AlN with Mg on 33.3% of the cation sites and Ta on 16.7% of the cation sites, stress-free", "series": ["AlN with 16 Mg on cation sites and 8 X on cation sites, in a cell of 48 formula units, stress-free: the element X changes", "AlN with 2n Mg on cation sites and n Ta on cation sites, in a cell of 48 formula units, stress-free: the number n changes", "AlN with 16 X on cation sites and 8 Ta on cation sites, in a cell of 48 formula units, stress-free: the element X changes"], "method": "Plane-wave PAW DFT in our DFT code, with static nuclei, in a neutral periodic cell of 48 formula units, Al24Mg16Ta8N48. Structures were searched with the learned potential PET-MAD, which also proposed the steps, and relaxed on r²SCAN+rVV10's forces at the k-point (¼, ¼, ¼). Values in r²SCAN, PBEsol and LDA are each relaxed again in that functional, on its own lattice, and HSE06's are single points on the r²SCAN+rVV10 structures. Energies, gaps and charges are taken on four k-points that include Γ, after a search for lower electronic states, which also tries spin in the main method, and in the others if the gap is narrow. A gap is between the last filled and the first empty level there, a defect's included. The smooth cutoff is centred at 570 eV, or 510 eV in HSE06. The cell's size and c/a are free, and it keeps its hexagonal shape. The cations are in one fixed quasi-random arrangement. Coordinations are Hoppe's effective ones, with their weighted bond lengths. The dopants' and vacancies' sites aren't searched again in the reversed state, so it can differ in energy. Uniform reversal is a climbing elastic band on which the columns of atoms along c are held in step. The atoms are otherwise free. A barrier is its top over the starting state. That top wasn't tested for a second unstable direction, so a lower way may lie beside it. The polarisation is half the charge that a reversal moves along c, by Berry phases. Those phases, and the images' and the reversed state's energies, are at (¼, ¼, ¼). The steepest slope is the field along c at which the band's own path would run downhill throughout. Nothing is relaxed in a field, so it only estimates the intrinsic coercive field. Real films switch by nuclei and moving walls, at lower fields. The free path holds no atoms, and its barrier depends on the cell's size. It was searched with PET-MAD, on which its way between the saddles rests. The other methods have only the saddle that is highest in the main one.", "known_errors": ["The checks against measurements give mean differences, for r²SCAN+rVV10 unless another method is named. Our marks were set beforehand. A value's is in brackets, and changes between compositions or stresses have to be within 50% of their size, with 80% going the right way.", "The polarisation, against the remanent one of AlScN, AlBN, AlYN, AlGdN, GaScN and ZnMgO films: 7% off on 15 values (mark 10%); the changes are 37% off; 6 of 6 go the right way. This met our marks.", "The steepest slope of a uniform reversal's energy against its polarisation, in stress-free cells, against alloy films' coercive fields: 4.0 times as large on 9 values (mark 50%). This missed our marks. In clamped AlScN it's 6 times. Films switch by nuclei and moving walls.", "That slope's relative changes, against those of coercive fields: the changes are 39% off; 12 of 14 go the right way. This met our marks.", "Barriers have no measured values. Other dopants weren't checked, nor the effects of vacancies.", "VASP's r²SCAN+rVV10 differs by 1% on 6 barriers (of 228 meV per formula unit on average).", "In undoped crystals, on 24 barriers (of 409 meV per formula unit on average), the differences from the RPA are 3% for r²SCAN+rVV10, 4% for r²SCAN, 8% for PBEsol, 4% for LDA and 2% for HSE06.", "The free path is searched twice, the second time harder, and the lower sound one is kept. ", "Our DFT code warns that the Berry phases' mesh is coarse, but 2×2×4 k-points changed 7 polarisations by 0.2% at most.", "Another quasi-random arrangement of the dopants changed 12 uniform barriers by 4% on average, and 19 meV per formula unit at most."], "doubts": ["Some of these results are doubtful; see the notes after them."], "starting_state": {"r²SCAN+rVV10": {"a_A": 3.277, "c_A": 4.992, "c_over_a": 1.523, "mean_u": 0.395, "least_and_most_buckling_of_a_column_A": [0.36, 0.69], "volume_per_cation_site_A3": 23.22, "by_element": {"Al": {"coordination": 3.8, "bond_A": 1.898, "bader_charge_e": 2.49}, "Ta": {"coordination": 3.9, "bond_A": 1.951, "bader_charge_e": 2.5}, "Mg": {"coordination": 3.9, "bond_A": 2.05, "bader_charge_e": 1.7}, "N": {"coordination": 3.8, "bond_A": 1.949, "bader_charge_e": -2.23}}}, "gap_eV": {"r²SCAN+rVV10": 1.83, "HSE06": 2.65}}, "uniform_reversal": {"by the layered hexagonal structure": {"motion": "Each buckled layer flattens, and buckles the other way.", "barrier_meV_per_formula_unit": {"r²SCAN+rVV10": 18.9, "HSE06": 19.6}, "polarisation_uC_per_cm2": {"r²SCAN+rVV10": 110.8, "r²SCAN": 112.1, "PBEsol": 107.7}, "steepest_slope_as_a_field_there_and_back_MV_per_cm": {"r²SCAN+rVV10": [4.5, 6.1], "r²SCAN": [5.7, 7.2], "PBEsol": [4.6, 5.3]}, "reversed_state's_energy_meV_per_formula_unit": {"r²SCAN+rVV10": -15.4, "r²SCAN": -15.4, "PBEsol": -15.0}, "r²SCAN+rVV10": {"anions'_mean_travel_against_the_cations_A": 1.048, "effective_charge_of_an_anion_over_that_travel_e": -3.07, "images": {"charge_switched_uC_per_cm2": [0.0, 9.1, 20.4, 32.6, 44.2, 79.9, 115.5, 143.5, 167.7, 187.6, 202.8, 213.8, 221.6], "energy_meV_per_formula_unit": [0.0, 3.4, 10.8, 16.9, 18.7, 6.7, -12.0, -0.5, 8.9, 7.7, -1.7, -11.4, -15.4], "largest_force_left_eV_per_A": 0.06}}, "top": {"r²SCAN+rVV10": {"a_A": 3.362, "c_A": 4.582, "c_over_a": 1.363, "mean_u": 0.4376, "least_and_most_buckling_of_a_column_A": [0.19, 0.37], "volume_per_cation_site_A3": 22.43, "by_element": {"Al": {"coordination": 3.9, "bond_A": 1.92, "bader_charge_e": 2.5}, "Ta": {"coordination": 4.2, "bond_A": 1.981, "bader_charge_e": 2.54}, "Mg": {"coordination": 4.1, "bond_A": 2.057, "bader_charge_e": 1.7}, "N": {"coordination": 3.9, "bond_A": 1.969, "bader_charge_e": -2.24}}}, "gap_eV": {"r²SCAN+rVV10": 1.86, "HSE06": 2.61}}}}, "lowest_free_path_found": {"search": "PET-MAD relaxed 10 paths, towards 1 reversed state. The one that was kept, by its r²SCAN+rVV10 top, began as the route by the layered hexagonal structure, taken as a moving front. It has 2 high summits in PET-MAD, of which r²SCAN+rVV10 refined 1.", "barrier_meV_per_formula_unit": {"r²SCAN+rVV10": 9.0, "r²SCAN": 14.4, "HSE06": 9.6}, "r²SCAN+rVV10": {"barrier_eV_per_cell": 0.43, "barrier_over_the_lowest_uniform_one": 0.48, "columns_at_the_top": {"under a fifth of the way": 16, "on their way": 8, "over four fifths of the way": 0}}, "top": {"r²SCAN+rVV10": {"a_A": 3.344, "c_A": 4.669, "c_over_a": 1.397, "mean_u": 0.432, "least_and_most_buckling_of_a_column_A": [0.05, 0.5], "volume_per_cation_site_A3": 22.6, "by_element": {"Al": {"coordination": 3.9, "bond_A": 1.91, "bader_charge_e": 2.5}, "Ta": {"coordination": 4.1, "bond_A": 1.974, "bader_charge_e": 2.53}, "Mg": {"coordination": 4.0, "bond_A": 2.06, "bader_charge_e": 1.7}, "N": {"coordination": 3.9, "bond_A": 1.961, "bader_charge_e": -2.24}}}, "gap_eV": {"r²SCAN+rVV10": 1.84, "HSE06": 2.62}}}, "changes": {"from": "AlN, stress-free", "the barrier to uniform reversal by the layered hexagonal structure, in meV per formula unit": {"r²SCAN+rVV10": -207.3, "HSE06": -204.0, "methods_agree_on_the_sign": "yes among these, but the wurtzite phase isn't kept in LDA"}, "the barrier on the lowest free path found, in meV per formula unit": {"r²SCAN+rVV10": -86.0, "r²SCAN": -77.0, "HSE06": -82.4, "methods_agree_on_the_sign": "yes among these, but the wurtzite phase isn't kept in LDA, and there is no value in PBEsol"}, "the polarisation that reverses by the layered hexagonal structure, in μC/cm²": {"r²SCAN+rVV10": -24.2, "r²SCAN": -22.6, "methods_agree_on_the_sign": "yes among these, but the wurtzite phase isn't kept in LDA"}}, "r²SCAN+rVV10_structure_at_the_top_by_the_layered_hexagonal_structure": {"cell_A": [[10.087, 0.0, 0.0], [0.0, 11.648, 0.0], [0.0, 0.0, 9.164]], "fractional_positions": {"Al": "0.9931 0.0047 0.9920; 0.1673 0.2511 0.9851; 0.9865 0.0021 0.4855; 0.1623 0.2583 0.4909; 0.9959 0.1721 0.7496; 0.1541 0.4205 0.7412; 0.9942 0.6610 0.2215; 0.9953 0.4931 0.4784; 0.9845 0.6525 0.7641; 0.3377 0.1670 0.2573; 0.5059 0.4156 0.2310; 0.5115 0.2557 0.4899; 0.5042 0.9210 0.2603; 0.5103 0.9192 0.7280; 0.8331 0.2561 0.9758; 0.6738 0.0030 0.5007; 0.8285 0.2530 0.5030; 0.6710 0.1643 0.7631; 0.8350 0.4211 0.7401; 0.6691 0.4923 0.9831; 0.8310 0.9138 0.2296; 0.6729 0.4955 0.4973; 0.8291 0.7491 0.4976; 0.6753 0.6594 0.7606", "Ta": "0.0021 0.1674 0.2320; 0.1533 0.7493 0.4712; 0.1612 0.9231 0.7386; 0.3326 0.1689 0.7236; 0.3363 0.6657 0.2279; 0.3340 0.6650 0.7547; 0.6624 0.1610 0.2160; 0.6744 0.6629 0.2195", "Mg": "0.1662 0.4178 0.2407; 0.9980 0.4925 0.0060; 0.1546 0.7566 0.9977; 0.1708 0.9252 0.2418; 0.3416 0.0039 0.0006; 0.4953 0.2532 0.9807; 0.3386 0.0017 0.4704; 0.5067 0.4200 0.7516; 0.3302 0.4881 0.9866; 0.5076 0.7592 0.9782; 0.3368 0.4886 0.4854; 0.5145 0.7469 0.4923; 0.6656 0.9940 0.9734; 0.8337 0.4175 0.2435; 0.8391 0.7537 0.9783; 0.8314 0.9154 0.7521", "N": "0.9922 0.0042 0.2118; 0.1761 0.2365 0.2055; 0.9952 0.1687 0.4516; 0.1562 0.4116 0.4673; 0.0041 0.0147 0.6991; 0.1556 0.2500 0.7028; 0.0002 0.1686 0.9645; 0.1612 0.4023 0.9476; 0.9982 0.5068 0.2285; 0.1618 0.7457 0.2237; 0.9904 0.6679 0.4499; 0.1459 0.9164 0.4646; 0.9964 0.5018 0.6927; 0.1601 0.7495 0.6991; 0.0018 0.6609 0.9611; 0.1547 0.9302 0.9456; 0.3488 0.0078 0.2296; 0.4948 0.2460 0.2136; 0.3333 0.1855 0.4724; 0.5189 0.4109 0.4442; 0.3297 0.9995 0.6982; 0.5099 0.2400 0.7029; 0.3200 0.1716 0.9357; 0.5094 0.4200 0.9737; 0.3460 0.5039 0.2155; 0.5032 0.7580 0.2130; 0.3273 0.6725 0.4496; 0.5174 0.9202 0.4741; 0.3220 0.5051 0.7137; 0.5068 0.7386 0.7154; 0.3291 0.6702 0.9655; 0.4959 0.9207 0.9323; 0.6639 0.9949 0.2113; 0.8340 0.2448 0.1986; 0.6744 0.1678 0.4418; 0.8308 0.4090 0.4704; 0.6665 0.0114 0.7055; 0.8331 0.2463 0.7148; 0.6762 0.1713 0.9706; 0.8260 0.4106 0.9490; 0.6634 0.4995 0.2043; 0.8390 0.7519 0.2119; 0.6821 0.6562 0.4409; 0.8320 0.9167 0.4462; 0.6779 0.5058 0.7085; 0.8325 0.7398 0.7067; 0.6706 0.6558 0.9720; 0.8452 0.9237 0.9736"}}, "notes_on_the_results": {"doubts": ["In LDA, the wurtzite phase flattened into the non-polar layered structure. It ended with a mean buckling of -0.01 Å, 24 columns flat, and its atoms 0.10 Å rms sideways from their sites.", "In PBEsol no saddle was found near the free path's top, so it has no value there.", "The free path's top lies at 0.74 eV a cell in PET-MAD and 0.43 in r²SCAN+rVV10, where an atom has moved 0.48 Å from the path. So the search is a poor guide here, and it wasn't tested that this saddle still joins the two states."]}, "run_times": ["one route's r²SCAN+rVV10 relaxations and elastic bands in our DFT code, with starts and steps from PET-MAD (96 atoms): 1,097 s on 8 vCPUs (Intel Xeon).", "a search for paths with PET-MAD, and its r²SCAN+rVV10 saddles in our DFT code, 2 runs (96 atoms): 2,291 to 5,543 s each on 16 vCPUs (AMD EPYC).", "r²SCAN+rVV10 single points in our DFT code, with a search for lower electronic states and Bader charges (96 atoms): 1,555 s on 8 vCPUs (Intel Xeon).", "the phases, bands and saddle relaxed again in r²SCAN, in our DFT code, with steps from PET-MAD (96 atoms): 1,091 s on 8 vCPUs (Intel Xeon).", "r²SCAN single points in our DFT code, with a search for lower electronic states (96 atoms): 467 s on 8 vCPUs (Intel Xeon).", "the phases, bands and saddle relaxed again in PBEsol, in our DFT code, with steps from PET-MAD (96 atoms): 1,196 s on 8 vCPUs (Intel Xeon).", "PBEsol single points in our DFT code, with a search for lower electronic states (96 atoms): 422 s on 8 vCPUs (Intel Xeon).", "the phases, bands and saddle relaxed again in LDA, in our DFT code, with steps from PET-MAD (96 atoms): 203 s on 8 vCPUs (Intel Xeon).", "LDA single points in our DFT code, with a search for lower electronic states (96 atoms): 165 s on 8 vCPUs (Intel Xeon).", "HSE06 single points in our DFT code, with a search for lower electronic states (96 atoms): 1,944 s on 16 vCPUs (AMD EPYC).", "r²SCAN+rVV10 single points in our DFT code, with a search for lower electronic states and Berry phases (96 atoms): 899 s on 8 vCPUs (Intel Xeon).", "r²SCAN single points in our DFT code, with a search for lower electronic states and Berry phases (96 atoms): 835 s on 8 vCPUs (Intel Xeon).", "PBEsol single points in our DFT code, with a search for lower electronic states and Berry phases (96 atoms): 118 s on 8 vCPUs (AMD EPYC)."]}